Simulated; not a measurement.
{"formula": "Ca3ZnIn", "space_group": "Cmcm", "property": "relaxed structure and formation energy", "method": {"name": "r²SCAN", "program": "dft", "known_error": "On alloys and other crystals with few anions or none in our tests, it missed measured formation enthalpies by 0.05 eV per atom and volumes by 1.5% on average. Its competing phases and elements may have used any of our builds. Put on one zero, their energies agreed within 0.13 meV per atom in nine of ten, but about one magnetic run in fifty ended in another state."}, "notes": ["A learned potential took the relaxation's first steps, and DFT finished it. No distortion of lower symmetry was looked for, except any that an order of spins or orbitals brings, so the crystal may be unstable against one.", "The hull is built from a list of measured and predicted phases of these elements, in the same method. Most of those were relaxed by a learned potential and then loosely by DFT, which in a few left the potential's cell as it was.", "The states at the Fermi level are averaged over about 0.1 eV.", "A label such as Ca1 counts that element's sites, in the structure's order.", "The formation energy is relative to fcc Ca, hcp Zn and tetragonal In.", "Our list of phases has no other structure of this formula, so none was compared."], "values": {"formation_energy_eV_per_atom": -0.344, "energy_above_hull_meV_per_atom": 54, "cohesive_energy_eV_per_atom": 2.37, "band_gap_eV": 0.0, "states_at_fermi_level_per_eV_per_atom": 0.58, "unenhanced_sommerfeld_coefficient_mJ_per_K2_per_mol_of_atoms": 1.36, "density_g_per_cm3": 3.35, "volume_Å3_per_atom": 29.74, "magnetic_order": "none", "dimensions_of_bonding": 3, "is_polar": false, "nearest_neighbours_Å": {"Ca–Zn": 3.2, "Ca–In": 3.21}, "neighbours": {"Ca1": "2 Zn at 3.21 Å, 2 In at 3.23 Å and 9 Ca at 3.66 to 4.02 Å", "Ca2": "4 In (2 at 3.27 and 2 at 3.28 Å), 4 Zn (2 at 3.29 and 2 at 3.30 Å) and 6 Ca (2 at 3.66 and 4 at 3.80 Å)", "Ca3": "2 Zn at 3.20 Å, 2 In at 3.21 Å and 9 Ca at 3.66 to 4.04 Å", "Zn": "8 Ca at 3.20 to 3.30 Å", "In": "8 Ca at 3.21 to 3.28 Å [cube]"}, "shortest_distances_of_other_pairs_Å": {"Zn–In": 3.79}, "lowest_mixture_of_other_formulas": [{"formula": "Ca8In3", "space_group": "P-1", "share_of_atoms": 0.55, "formation_energy_eV_per_atom": -0.423, "structure_is_from": "the Materials Project"}, {"formula": "CaZn2", "space_group": "Imma", "share_of_atoms": 0.3, "formation_energy_eV_per_atom": -0.318, "structure_is_from": "the Materials Project"}, {"formula": "Ca2In", "space_group": "Pnma", "share_of_atoms": 0.15, "formation_energy_eV_per_atom": -0.468, "structure_is_from": "the Materials Project"}], "energy_above_that_mixture_meV_per_atom": 54}, "structure": {"cell": {"a": 5.37, "b": 20.611, "c": 5.375}, "sites": [["Ca", "4c", 0, 0.0722, 0.25], ["Ca", "4c", 0, 0.2496, 0.25], ["Ca", "4c", 0, 0.4269, 0.25], ["Zn", "4c", 0, 0.6575, 0.25], ["In", "4c", 0, 0.8412, 0.25]], "relaxed_in": "r²SCAN", "before_relaxation": {"source": "a calculated one from the Alexandria database", "space_group": "Cmcm", "cell": {"a": 5.39, "b": 20.615, "c": 5.389}, "sites": [["Ca", "4c", 0, 0.0706, 0.25], ["Ca", "4c", 0, 0.2496, 0.25], ["Ca", "4c", 0, 0.4286, 0.25], ["Zn", "4c", 0, 0.6573, 0.25], ["In", "4c", 0, 0.842, 0.25]]}}, "notes_on_the_results": {"notes": ["No moments survive from a start with parallel spins."]}, "run_times": {"relaxation_and_ground_state": ["The learned potential PET-MAD, first guess at the structure, which DFT may not use (10 atoms): 14 s on 4 vCPUs (AMD EPYC).", "r²SCAN single point, 3 runs (10 atoms): from 15 s (160 k-points, light settings) to 39 s (36 k-points, spin-polarised) on 4 vCPUs, summing to 79 s.", "r²SCAN relaxation, 2 runs (10 atoms): 13 s (128 k-points, 6 steps) and 14 s (320 k-points, 4 steps) on 16 vCPUs (AMD EPYC).", "r²SCAN single point with band energies (10 atoms, 160 k-points, bands at 147 k-points): 12 s on 16 vCPUs (AMD EPYC).", "Together these used 17 vCPU-minutes."]}}